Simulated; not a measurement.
{"formula": "Mn5Ga2Si", "space_group": "I4/mmm", "property": "orbital make-up of the electronic states", "method": {"name": "r²SCAN, with Löwdin's projections of the states", "program": "our DFT code", "known_error": "In our tests on 61 crystals, our DFT code and VASP agreed within 0.05 eV on a centre and 1 point on a share nine times in ten, but another choice of orbitals often changes a share by 10 to 60% of itself, and typically moves a centre by 0.1 eV, or by 0.3 for an early metal's d and 0.7 for a metal's p."}, "notes": ["Our DFT code projects the states on free atoms' orbitals, made orthogonal by Löwdin's method, and our own script averages over energy, so counts and shares are approximate.", "A shell's centre is the mean energy of the middle 80% of its filled states, over all its element's atoms, and its marks are the means around their 10% and 90% points. Its count includes its share of the bonds, so a formally empty shell has one too.", "Energies are from the Fermi level, and states are counted down to −12 eV, or −17 for Ga 4s, Ga 4p and Si 3p. A shell may have gaps between its marks, so its centre is a mean and needn't be a level. Weight in a distant band can pull a mark far out, and the centre too.", "Densities of states are of both spins, and are converged to about 5%, except beside narrow peaks and in dips. Those at the Fermi level are averaged over about 0.1 eV, so beside a steep edge they take in its tail.", "The rest of the states lies in shells that aren't named, such as most elements' outer s, or in no orbital, as between the atoms. Most metals' empty p shells aren't projected on, so their neighbours' counts and shares take in part of that weight.", "The remaining notes are on the crystal's structure and ground state.", "r²SCAN can give a metal moments that are too large, or that the real one lacks, and can choose the wrong order.", "r²SCAN's large moments on Mn made several metals' volumes over 5% too large in our tests."], "caution": "The crystal's structure or ground state is in some doubt; see the notes after the results.", "structure": {"cell": {"a": 3.744, "c": 14.625}, "sites": [["Mn", "2a", 0, 0, 0], ["Mn", "8g", 0, 0.5, 0.1214], ["Ga", "4e", 0, 0, 0.2485], ["Si", "2b", 0, 0, 0.5]], "relaxed_in": "r²SCAN", "starting_structure": "a calculated one from the Alexandria database"}, "values": {"filled_shells": {"Mn 3d": {"electrons_per_atom": 5.8, "centre_eV": -2.68, "lower_mark_eV": -4.8, "upper_mark_eV": -0.9}, "Ga 4s": {"electrons_per_atom": 1.1, "centre_eV": -7.67, "lower_mark_eV": -11.0, "upper_mark_eV": -3.3}, "Ga 4p": {"electrons_per_atom": 2.5, "centre_eV": -4.33, "lower_mark_eV": -9.1, "upper_mark_eV": -1.4}, "Si 3p": {"electrons_per_atom": 3.3, "centre_eV": -4.41, "lower_mark_eV": -6.5, "upper_mark_eV": -1.4}}, "states_at_the_fermi_level_per_eV_per_atom": 0.44, "mean_states_per_eV_per_atom_in_ranges_from_the_fermi_level": {"−1.5 to 0 eV": 0.6, "−0.3 to 0 eV": 0.41, "0 to 0.3 eV": 0.52, "0 to 1.5 eV": 0.74}, "shares_at_the_fermi_level_percent": {"Mn 3d": 77, "Ga 4p": 7, "Si 3p": 5, "Ga 4s": 1, "the rest": 10}, "states_at_the_fermi_level_per_eV_per_atom_of_its_element": {"Mn 3d": 0.54, "Ga 4s": 0.018, "Ga 4p": 0.13, "Si 3p": 0.19}}, "ground_state": {"method": "r²SCAN", "program": "our DFT code", "energy_above_hull_meV_per_atom": 48, "magnetic_order": "ferrimagnetic", "kind_of_order_is_decided_in_this_method": false}, "notes_on_the_results": {"notes": ["Within 1.5 eV of the Fermi level the density of states, per eV and atom and averaged over about 0.1 eV, is highest (1.22) at the upper end of that range. Within 1.5 eV of the Fermi level it is lowest (0.40) at −0.20 eV.", "The remaining notes are on the crystal's structure and ground state.", "The magnetic order is undecided, since the lowest states are too close to rank with confidence."]}, "run_times": {"this_property": ["Our DFT code, r²SCAN single point with density of states (8 atoms, 10×10×10 k-mesh, 18×18×18 k-mesh for the density of states, spin-polarised): 51 s on 16 vCPUs (AMD EPYC)."]}}